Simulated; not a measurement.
{"formula": "Ta9NbO25", "space_group": "I-4", "property": "surface energy and band edges", "of": {"face": "(1 0 0)", "termination": "half a plane of O, with TaO at 0.49 Å beneath it as cut"}, "method": {"name": "r²SCAN on a slab, with HSE06 for the band edges that are marked so", "program": "dft", "known_error": "In our tests on ten faces, ionisation energies were on average 0.4 eV off in HSE06 and 0.8 in r²SCAN, and up to 1.1 and 1.7 too low (MgO), and seven faces' affinities 0.3 and 0.4 eV off on average, and up to 0.9 and 1.2; the surface energy is untested."}, "notes": ["The band edges are the crystal's own, and leave out the face's states in the gap.", "The cut leaves half of one plane on each side, and a face that ends in a whole plane can have very different values.", "The cut breaks 13.2 Ta–O (1.91 to 2.28 Å) bonds per nm², for the two new faces together.", "The slab is bare and stoichiometric. A learned potential (PET-OMat) chose its cut and starting positions, from which r²SCAN relaxed it, with its middle held. A reconstruction may have been missed.", "The values leave out spin–orbit coupling.", "The remaining notes are on the crystal's structure and ground state.", "In a wide-gap oxide of Ti, V, Nb, Ta, Mo or W, the gap in r²SCAN is typically 0 to 15% below the measured edge of absorption, by our tests."], "caution": "Some of these results are doubtful; see the notes after them.", "structure": {"cell": {"a": 15.835, "c": 3.821}, "sites": [["Ta", "2a", 0, 0, 0], ["Ta", "8g", 0.1008, 0.22, 0.0051], ["Ta", "8g", 0.1207, 0.6795, 0.9912], ["Nb", "2c", 0, 0.5, 0.25], ["O", "2b", 0, 0, 0.5], ["O", "8g", 0.0129, 0.7217, 0.9999], ["O", "8g", 0.0507, 0.1157, 0.0031], ["O", "8g", 0.0598, 0.4221, 0.5085], ["O", "8g", 0.1124, 0.2517, 0.5048], ["O", "8g", 0.1497, 0.6606, 0.4936], ["O", "8g", 0.177, 0.7859, 0.9957]], "relaxed_in": "r²SCAN", "starting_structure": "a guess, made by putting other elements into another crystal's structure, and relaxing or resizing it with learned potentials", "slab": {"atoms": 105, "thickness_A": 23.8, "surface_cell": {"a": 3.82, "b": 15.84, "gamma": 90.0}}}, "values": {"surface_energy_J_per_m2": 1.15, "ionisation_energy_eV": 7.74, "electron_affinity_eV": 4.37, "ionisation_energy_hse06_eV": 8.47, "electron_affinity_hse06_eV": 4.09, "gap_at_face_eV": 2.98, "filled_surface_states_above_valence_top_eV": 0.39, "tensile_surface_stress_averaged_over_directions_N_per_m": 2.0, "outer_atoms_move_out_from_slab_middle_A": {"O": -0.11}}, "ground_state": {"method": "r²SCAN", "program": "dft", "energy_above_hull_meV_per_atom": 0, "magnetic_order": "none"}, "notes_on_the_results": {"notes": ["Relaxing moves O atoms by up to 2.2 Å, so the values are of a face that has rearranged, and may no longer end as it was cut."]}, "run_times": {"this_property": ["The learned potential PET-OMat, first guess at the structure, which DFT may not use (35 atoms): 17 s on 4 vCPUs (Intel Xeon).", "The learned potential PET-OMat, screening and relaxations of candidate slabs, 8 runs: from 8 s (at most 128 atoms) to 8.7 min (at most 128 atoms, 7 faces) on 16 vCPUs, summing to 32 min.", "r²SCAN single point, 19 runs: from 14 s (70 atoms, 4 k-points, cell with vacuum) to 13 min (175 atoms, 25 k-points, cell with vacuum) on 16 vCPUs, summing to 61 min.", "r²SCAN single point, 5 runs (35 atoms): from 43 s (28 k-points) to 70 s (48 k-points) on 4 vCPUs (AMD EPYC), summing to 4.3 min.", "r²SCAN single point, 3 runs (210 atoms, 25 k-points, cell with vacuum): 9.8 to 12 min each on 32 vCPUs (AMD EPYC), summing to 33 min.", "r²SCAN relaxation in a fixed cell, 4 runs (cell with vacuum): from 55 s (70 atoms, 10 k-points, 8 steps) to 6.8 min (210 atoms, 4 k-points, 10 steps) on 16 vCPUs (AMD EPYC), summing to 15 min.", "r²SCAN single point with band energies, 2 runs (cell with vacuum): 2.0 min (105 atoms, 12 k-points, bands at 21 k-points) and 9.1 min (210 atoms, 9 k-points, bands at 14 k-points) on 16 vCPUs (AMD EPYC).", "r²SCAN single point with band energies (35 atoms, 24 k-points, bands at 1 k-point): 15 s on 4 vCPUs (AMD EPYC).", "HSE06 single point with band energies (35 atoms, 24 k-points, bands at 2 k-points): 1.8 min on 16 vCPUs (AMD EPYC).", "HSE06 single point, 2 runs (4 k-points, cell with vacuum): 1.9 min (70 atoms) and 12 min (140 atoms) on 16 vCPUs (AMD EPYC).", "Together these used 54 vCPU-hours.", "These runs were for 7 cuts of its faces together."]}}